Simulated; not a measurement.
{"formula": "Mg2Ag7Zn2", "space_group": "Imm2", "property": "Bader charges", "method": {"name": "r²SCAN, with Bader's analysis of the density", "program": "our DFT code", "known_error": "In our tests on over 100 crystals, our DFT code's and VASP's mean charges of an element differed by 0.01 e in the median, and by about 0.3 e at most, in perchlorates, where our DFT code's match a calculation with all the electrons."}, "notes": ["Sites are numbered by element in the order of the structure's list, and are given only where an element's atoms differ by 0.05 e or more.", "A Bader charge is not an oxidation state: in a salt it's usually smaller, and in an alloy it also counts how the atoms share the space.", "Our own script averages the atoms' charges, and gives any maximum of the density on a bond between two like atoms of a non-metal or metalloid to those atoms.", "Electrons between the atoms, as in an electride, count as an atom's unless the density has a maximum there."], "values": {"mean_charges_e": {"Mg": 1.57, "Ag": -0.5, "Zn": 0.17}, "charges_of_unlike_sites_e": {"Ag1": -0.35, "Ag2": -0.42, "Ag3": -0.57, "Ag4": -0.58, "Zn1": 0.06, "Zn2": 0.28}, "mean_basin_volumes_Å3": {"Mg": 6.1, "Ag": 21.2, "Zn": 14.7}}, "structure": {"cell": {"a": 4.48, "b": 12.61, "c": 6.724}, "sites": [["Mg", "4d", 0, 0.2059, 0], ["Ag", "2a", 0, 0, 0.1852], ["Ag", "4d", 0, 0.1562, 0.4991], ["Ag", "4d", 0, 0.3612, 0.7089], ["Ag", "4d", 0, 0.3717, 0.2927], ["Zn", "2a", 0, 0, 0.7781], ["Zn", "2b", 0, 0.5, 0.9911]], "relaxed_in": "r²SCAN", "starting_structure": "a calculated one from the Alexandria database"}, "ground_state": {"method": "r²SCAN", "program": "our DFT code", "energy_above_hull_meV_per_atom": 65, "magnetic_order": "none"}, "run_times": {"this_property": ["Our DFT code, r²SCAN single point with Bader charges (11 atoms, 480 k-points): 79 s on 4 vCPUs (AMD EPYC)."]}}